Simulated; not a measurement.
{"formula": "MnFe3As4", "space_group": "Pm", "property": "relaxed structure and formation energy", "method": {"name": "r²SCAN", "program": "dft", "known_error": "On magnetic metals in our tests, it missed measured formation enthalpies by 0.08 eV per atom and volumes by 2% on average. Its competing phases and elements may have used any of our builds. Put on one zero, their energies agreed within 0.13 meV per atom in nine of ten, but about one magnetic run in fifty ended in another state."}, "notes": ["A learned potential took the relaxation's first steps, and DFT finished it. No distortion of lower symmetry was looked for, except any that an order of spins or orbitals brings, so the crystal may be unstable against one.", "The hull is built from a list of measured and predicted phases of these elements, in the same method. Most of those were relaxed by a learned potential and then loosely by DFT, which in a few left the potential's cell as it was.", "In our tests the cohesive energies of 22 transition metals missed by 0.4 eV per atom on average, and a compound carries its elements' errors in proportion.", "The states at the Fermi level are averaged over about 0.1 eV.", "A label such as Fe1 counts that element's sites, in the structure's order.", "Our list of phases has no other structure of this formula, so none was compared.", "r²SCAN puts the magnetic metals Cr, Fe and Co too low in energy beside many of their compounds, so one that has been made can seem unstable, most of all where that element is among its competing phases. In our tests, the formation energies of CoSb, Co₂P, Zr₂Co, HfCo₂, FeGe, FeSi and Cr₃Si lay about 0.1 to 0.2 eV per atom above measured ones, but those of Pt's alloys with Cr or Fe (CrPt₃, FePt, FePt₃ and Fe₃Pt) lay about as far below.", "r²SCAN can give a metal moments that are too large, or that the real one lacks, and can choose the wrong order."], "values": {"formation_energy_eV_per_atom": -0.152, "energy_above_hull_meV_per_atom": 38, "cohesive_energy_eV_per_atom": 3.74, "band_gap_eV": 0.0, "states_at_fermi_level_per_eV_per_atom": 0.29, "unenhanced_sommerfeld_coefficient_mJ_per_K2_per_mol_of_atoms": 0.69, "density_g_per_cm3": 7.37, "volume_Å3_per_atom": 14.71, "magnetic_order": "ferrimagnetic", "kind_of_order_is_decided_in_this_method": true, "net_moment_μB_per_formula_unit": 1.01, "dimensions_of_bonding": 3, "is_polar": true, "nearest_neighbours_Å": {"Fe–As": 2.37, "Mn–As": 2.44}, "neighbours": {"Mn": "6 As at 2.44 to 2.57 Å and 4 Fe (1 at 2.83, 1 at 2.85 and 2 at 3.08 Å) [MnAs₆ octahedron, angles 74 to 102°]", "Fe1": "6 As at 2.41 to 2.57 Å and 2 Mn at 2.83 and 2.85 Å [FeAs₆ octahedron, angles 73 to 100°]", "Fe2": "6 As at 2.37 to 2.49 Å and 2 Fe at 2.83 and 2.84 Å [FeAs₆ octahedron, angles 75 to 102°]", "Fe3": "6 As at 2.41 to 2.53 Å, 2 Fe at 2.83 and 2.84 Å and 2 Mn at 3.08 Å [FeAs₆ octahedron, angles 76 to 103°]", "As1": "5 Fe (1 at 2.41, 2 at 2.45 and 2 at 2.48 Å) and 1 Mn at 2.57 Å", "As2": "1 Mn at 2.44 Å and 5 Fe (2 at 2.46, 2 at 2.47 and 1 at 2.57 Å)", "As3 and As4": "4 Fe at 2.37 to 2.53 Å and 2 Mn at 2.50 to 2.52 Å"}, "shortest_distances_of_other_pairs_Å": {"Mn–Mn": 3.42}, "lowest_mixture_of_other_formulas": [{"formula": "FeAs", "space_group": "Pnma", "share_of_atoms": 0.75, "formation_energy_eV_per_atom": -0.105, "structure_is_from": "the Materials Project"}, {"formula": "MnAs", "space_group": "P6_3/mmc", "share_of_atoms": 0.25, "formation_energy_eV_per_atom": -0.446, "structure_is_from": "the Materials Project"}], "energy_above_that_mixture_meV_per_atom": 38}, "structure": {"cell": {"a": 5.574, "b": 3.417, "c": 6.176, "beta": 89.96}, "sites": [["Mn", "1a", 0, 0, 0], ["Fe", "1a", 0.4981, 0, 0.9134], ["Fe", "1b", 0.4858, 0.5, 0.4984], ["Fe", "1b", 0.987, 0.5, 0.4144], ["As", "1a", 0.2046, 0, 0.6279], ["As", "1a", 0.6996, 0, 0.2873], ["As", "1b", 0.2899, 0.5, 0.1359], ["As", "1b", 0.7773, 0.5, 0.7778]], "relaxed_in": "r²SCAN", "before_relaxation": {"source": "a guess, made by putting other elements into another crystal's structure, and relaxing or resizing it with learned potentials", "space_group": "Pm", "cell": {"a": 5.568, "b": 3.498, "c": 6.189, "beta": 90.01}, "sites": [["Mn", "1a", 0, 0, 0], ["Fe", "1a", 0.499, 0, 0.8983], ["Fe", "1b", 0.4881, 0.5, 0.502], ["Fe", "1b", 0.99, 0.5, 0.3941], ["As", "1a", 0.1972, 0, 0.6147], ["As", "1a", 0.6943, 0, 0.2846], ["As", "1b", 0.3018, 0.5, 0.1235], ["As", "1b", 0.7881, 0.5, 0.7757]]}}, "notes_on_the_results": {"notes": ["Through its 6 As, Mn shares faces with 2 Fe, edges with 2 Mn and 4 Fe, and corners with 12 Fe. Through its 6 As, Fe1 shares faces with 2 Mn, edges with 6 Fe, and corners with 4 Mn and 8 Fe (Fe–As–Fe 125 to 136°). Through its 6 As, Fe2 shares faces with 2 Fe, edges with 6 Fe, and corners with 8 Mn and 4 Fe (Fe–As–Fe 128 to 129°). Through its 6 As, Fe3 shares faces with 2 Fe, edges with 4 Mn and 2 Fe, and corners with 12 Fe (Fe–As–Fe 125 to 136°).", "The formation energy is relative to antiferromagnetic δ-Mn (lower in r²SCAN than its usual form), ferromagnetic bcc Fe and black As (not its usual form).", "The relaxed crystal is itself among the listed phases, one built by analogy with a form of Fe₃NiAs₄.", "Its electrons could fill whole bands, but these overlap the next by at least 0.98 eV."]}, "run_times": {"relaxation_and_ground_state": ["The learned potential PET-OMat, first guess at the structure, which DFT may not use (8 atoms): 9 s on 4 vCPUs (Intel Xeon).", "r²SCAN single point (8 atoms, 90 k-points, spin-polarised): 19 s on 4 vCPUs (AMD EPYC).", "r²SCAN single point, 46 runs (spin-polarised): from 7 s (8 atoms, 320 k-points, light settings) to 42 s (16 atoms, 200 k-points, light settings) on 16 vCPUs (AMD EPYC), summing to 17 min.", "r²SCAN relaxation, 5 runs (spin-polarised): from 31 s (8 atoms, 320 k-points, 7 steps) to 72 s (16 atoms, 160 k-points, 7 steps) on 16 vCPUs (AMD EPYC), summing to 3.9 min.", "r²SCAN single point with band energies (8 atoms, 720 k-points, bands at 492 k-points, spin-polarised): 55 s on 16 vCPUs (AMD EPYC).", "Together these used 5.9 vCPU-hours."]}}